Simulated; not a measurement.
{"formula": "Au3In", "space_group": "P6_3/mmc", "property": "orbital make-up of the electronic states", "method": {"name": "r²SCAN, with Löwdin's projections of the states", "program": "our DFT code", "known_error": "In our tests on 61 crystals, our DFT code and VASP agreed within 0.05 eV on a centre and 1 point on a share nine times in ten, but another choice of orbitals often changes a share by 10 to 60% of itself, and typically moves a centre by 0.1 eV, or by 0.3 for an early metal's d and 0.7 for a metal's p."}, "notes": ["Our DFT code projects the states on free atoms' orbitals, made orthogonal by Löwdin's method, and our own script averages over energy, so counts and shares are approximate.", "A shell's centre is the mean energy of the middle 80% of its filled states, over all its element's atoms, and its marks are the means around their 10% and 90% points. Its count includes its share of the bonds, so a formally empty shell has one too.", "Energies are from the Fermi level, and states are counted down to −12 eV, or −17 for In 5s and In 5p. A shell may have gaps between its marks, so its centre is a mean and needn't be a level. Weight in a distant band can pull a mark far out, and the centre too.", "Densities of states are of both spins, and are converged to about 5%, except beside narrow peaks and in dips. Those at the Fermi level are averaged over about 0.1 eV, so beside a steep edge they take in its tail.", "The rest of the states lies in shells that aren't named, such as most elements' outer s, or in no orbital, as between the atoms. Most metals' empty p shells aren't projected on, so their neighbours' counts and shares take in part of that weight.", "These states are calculated without spin–orbit coupling, which would split Au 5d and In 5p."], "values": {"filled_shells": {"Au 5d": {"electrons_per_atom": 9.7, "centre_eV": -4.65, "lower_mark_eV": -6.3, "upper_mark_eV": -2.9}, "In 5s": {"electrons_per_atom": 1.3, "centre_eV": -6.19, "lower_mark_eV": -9.2, "upper_mark_eV": -1.0}, "In 5p": {"electrons_per_atom": 2.4, "centre_eV": -4.16, "lower_mark_eV": -7.7, "upper_mark_eV": -0.6}}, "states_at_the_fermi_level_per_eV_per_atom": 0.33, "mean_states_per_eV_per_atom_in_ranges_from_the_fermi_level": {"−1.5 to 0 eV": 0.34, "−0.3 to 0 eV": 0.34, "0 to 0.3 eV": 0.31, "0 to 1.5 eV": 0.26}, "shares_at_the_fermi_level_percent": {"In 5p": 32, "Au 5d": 23, "In 5s": 12, "the rest": 33}, "states_at_the_fermi_level_per_eV_per_atom_of_its_element": {"Au 5d": 0.1, "In 5s": 0.15, "In 5p": 0.42}}, "structure": {"cell": {"a": 6.047, "c": 4.663}, "sites": [["Au", "6h", 0.8338, 0.6676, 0.25], ["In", "2c", "1/3", "2/3", 0.25]], "relaxed_in": "r²SCAN", "starting_structure": "a calculated one from the Alexandria database"}, "ground_state": {"method": "r²SCAN", "program": "our DFT code", "energy_above_hull_meV_per_atom": 9, "magnetic_order": "none"}, "notes_on_the_results": {"notes": ["Within 1.5 eV of the Fermi level the density of states, per eV and atom and averaged over about 0.1 eV, is highest (0.42) at −1.30 eV. Within 1.5 eV of the Fermi level it is lowest (0.23) at +1.30 eV.", "The remaining notes are on the crystal's structure and ground state.", "Another structure of this formula, a measured one (COD 1510500) in space group Pmmn, lies 8 meV per atom below the crystal."]}, "run_times": {"this_property": ["Our DFT code, r²SCAN single point with density of states (8 atoms, 392 k-points, 2,366-point k-mesh for the density of states): 52 s on 4 vCPUs (Intel Xeon)."]}}